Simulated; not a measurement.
{"formula": "C16H16CoN2O4", "space_group": "P-1", "property": "electric field gradients and quadrupole couplings", "method": {"name": "r²SCAN+rVV10", "program": "dft", "known_error": "In our tests on 74 crystals, none a known magnet or with a U, 83 quadrupole couplings lay typically 10% from the measured ones, but small ones can be far off, and in four salts with nearly degenerate d orbitals Fe's Mössbauer splittings were mostly 1.6 to 3 times too large."}, "notes": ["The gradients are for atoms at rest. Vzz is the tensor's principal value of largest size. A coupling is the size of eQVzz/h, for the isotope's tabulated quadrupole moment Q (Stone, IAEA, INDC(NDS)-0833, 2021). A site's number counts its element's sites in the structure's order.", "The gradients are those of the magnetic state, whose order, uneven filling of the orbitals or slight distortion can give a site a gradient or an asymmetry that the structure's symmetry forbids. Where it makes a site's atoms differ, the largest is given. An NQR line leaves out the hyperfine field of that order, which would split it.", "Our tests had no ²H, and no ¹⁴N in a molecule. Where water or a CH₃, NH₃ or NH₄ group turns, a measured coupling is an average, and can be far smaller.", "The remaining notes are on the crystal's structure and ground state.", "Without a U, the gap in r²SCAN+rVV10 of a compound with moments on an open d shell can be several times too narrow.", "r²SCAN+rVV10 can choose the wrong magnetic order, or give one to a crystal that really has none."], "caution": "Some of these results are doubtful; see the notes after them.", "values": {"sites": {"N1": {"Vzz_1e21_V_per_m2": -7.48, "asymmetry": 0.27, "isotope": "14N", "quadrupole_coupling_size_MHz": 3.7, "highest_NQR_line_MHz": 3.03}, "N2": {"Vzz_1e21_V_per_m2": -7.09, "asymmetry": 0.25, "isotope": "14N", "quadrupole_coupling_size_MHz": 3.51, "highest_NQR_line_MHz": 2.85}, "H1": {"Vzz_1e21_V_per_m2": 2.8, "asymmetry": 0.06, "isotope": "2H", "quadrupole_coupling_size_MHz": 0.194, "highest_NQR_line_MHz": 0.148}, "H2": {"Vzz_1e21_V_per_m2": 2.83, "asymmetry": 0.06, "isotope": "2H", "quadrupole_coupling_size_MHz": 0.195, "highest_NQR_line_MHz": 0.149}, "H3": {"Vzz_1e21_V_per_m2": 2.66, "asymmetry": 0.08, "isotope": "2H", "quadrupole_coupling_size_MHz": 0.184, "highest_NQR_line_MHz": 0.142}, "H4": {"Vzz_1e21_V_per_m2": 2.72, "asymmetry": 0.08, "isotope": "2H", "quadrupole_coupling_size_MHz": 0.188, "highest_NQR_line_MHz": 0.145}, "H5": {"Vzz_1e21_V_per_m2": 2.71, "asymmetry": 0.02, "isotope": "2H", "quadrupole_coupling_size_MHz": 0.187, "highest_NQR_line_MHz": 0.141}, "H6": {"Vzz_1e21_V_per_m2": 2.78, "asymmetry": 0.06, "isotope": "2H", "quadrupole_coupling_size_MHz": 0.192, "highest_NQR_line_MHz": 0.147}, "H7": {"Vzz_1e21_V_per_m2": 2.92, "asymmetry": 0.08, "isotope": "2H", "quadrupole_coupling_size_MHz": 0.202, "highest_NQR_line_MHz": 0.155}, "H8": {"Vzz_1e21_V_per_m2": 2.9, "asymmetry": 0.05, "isotope": "2H", "quadrupole_coupling_size_MHz": 0.2, "highest_NQR_line_MHz": 0.153}, "H9": {"Vzz_1e21_V_per_m2": 2.79, "asymmetry": 0.04, "isotope": "2H", "quadrupole_coupling_size_MHz": 0.193, "highest_NQR_line_MHz": 0.146}, "H10": {"Vzz_1e21_V_per_m2": 2.77, "asymmetry": 0.03, "isotope": "2H", "quadrupole_coupling_size_MHz": 0.191, "highest_NQR_line_MHz": 0.145}, "H11": {"Vzz_1e21_V_per_m2": 2.79, "asymmetry": 0.02, "isotope": "2H", "quadrupole_coupling_size_MHz": 0.193, "highest_NQR_line_MHz": 0.146}, "H12": {"Vzz_1e21_V_per_m2": 2.71, "asymmetry": 0.03, "isotope": "2H", "quadrupole_coupling_size_MHz": 0.187, "highest_NQR_line_MHz": 0.142}, "H13": {"Vzz_1e21_V_per_m2": 2.75, "asymmetry": 0.02, "isotope": "2H", "quadrupole_coupling_size_MHz": 0.19, "highest_NQR_line_MHz": 0.143}, "H14": {"Vzz_1e21_V_per_m2": 2.85, "asymmetry": 0.03, "isotope": "2H", "quadrupole_coupling_size_MHz": 0.197, "highest_NQR_line_MHz": 0.149}, "H15": {"Vzz_1e21_V_per_m2": 2.72, "asymmetry": 0.03, "isotope": "2H", "quadrupole_coupling_size_MHz": 0.188, "highest_NQR_line_MHz": 0.142}, "H16": {"Vzz_1e21_V_per_m2": 2.8, "asymmetry": 0.02, "isotope": "2H", "quadrupole_coupling_size_MHz": 0.194, "highest_NQR_line_MHz": 0.146}, "Co": {"Vzz_1e21_V_per_m2": -16.4, "asymmetry": 0.29, "Vzz_axis": "at 80° to its shortest bond (to O)", "isotope": "59Co", "quadrupole_coupling_size_MHz": 166, "highest_NQR_line_MHz": 35.3}, "C1": {"Vzz_1e21_V_per_m2": 2.93, "asymmetry": 0.11}, "C2": {"Vzz_1e21_V_per_m2": 3.11, "asymmetry": 0.18}, "C3": {"Vzz_1e21_V_per_m2": 3.14, "asymmetry": 0.76}, "C4": {"Vzz_1e21_V_per_m2": 2.89, "asymmetry": 0.78}, "C5": {"Vzz_1e21_V_per_m2": 3.24, "asymmetry": 0.36}, "C6": {"Vzz_1e21_V_per_m2": 3.28, "asymmetry": 0.36}, "C7": {"Vzz_1e21_V_per_m2": 3.79, "asymmetry": 0.47}, "C8": {"Vzz_1e21_V_per_m2": 3.21, "asymmetry": 0.77}, "C9": {"Vzz_1e21_V_per_m2": 2.74, "asymmetry": 0.14}, "C10": {"Vzz_1e21_V_per_m2": 2.99, "asymmetry": 0.09}, "C11": {"Vzz_1e21_V_per_m2": 3.36, "asymmetry": 0.8}, "C12": {"Vzz_1e21_V_per_m2": 0.49, "asymmetry": 0.71}, "C13": {"Vzz_1e21_V_per_m2": -0.9, "asymmetry": 0.65}, "C14": {"Vzz_1e21_V_per_m2": 3.85, "asymmetry": 0.38}, "C15": {"Vzz_1e21_V_per_m2": -0.72, "asymmetry": 0.42}, "C16": {"Vzz_1e21_V_per_m2": 0.47, "asymmetry": 0.39}, "O1": {"Vzz_1e21_V_per_m2": -11.9, "asymmetry": 0.72, "isotope": "17O", "quadrupole_coupling_size_MHz": 7.36, "highest_NQR_line_MHz": 2.04}, "O2": {"Vzz_1e21_V_per_m2": -12.4, "asymmetry": 0.74, "isotope": "17O", "quadrupole_coupling_size_MHz": 7.68, "highest_NQR_line_MHz": 2.12}, "O3": {"Vzz_1e21_V_per_m2": -11.0, "asymmetry": 0.62, "isotope": "17O", "quadrupole_coupling_size_MHz": 6.79, "highest_NQR_line_MHz": 1.91}, "O4": {"Vzz_1e21_V_per_m2": -9.77, "asymmetry": 0.75, "isotope": "17O", "quadrupole_coupling_size_MHz": 6.05, "highest_NQR_line_MHz": 1.67}}}, "structure": {"cell": {"a": 7.815, "b": 9.339, "c": 10.459, "alpha": 110.61, "beta": 92.48, "gamma": 101.41}, "sites": [["N", "2i", 0.1417, 0.1723, 0.3247], ["N", "2i", 0.159, 0.7922, 0.9628], ["H", "2i", 0.0436, 0.9666, 0.6099], ["H", "2i", 0.0332, 0.3611, -0.0091], ["H", "2i", 0.0583, 0.7597, 0.3891], ["H", "2i", 0.0562, 0.5823, 0.2106], ["H", "2i", 0.2556, 0.2544, 0.7216], ["H", "2i", 0.325, 0.3293, 0.2765], ["H", "2i", 0.3293, 0.5531, 0.4919], ["H", "2i", 0.355, 0.7196, 0.6771], ["H", "2i", 0.3603, 0.9202, 0.8977], ["H", "2i", 0.3341, 0.0079, 0.6498], ["H", "2i", 0.354, 0.5832, 0.2027], ["H", "2i", 0.3673, 0.3883, 0.9738], ["H", "2i", 0.464, 0.123, 0.5702], ["H", "2i", 0.491, 0.5995, 0.3481], ["H", "2i", 0.5048, 0.2582, 0.9563], ["H", "2i", 0.4687, 0.5126, 0.818], ["Co", "2i", 0.1594, 0.9853, 0.1424], ["C", "2i", 0.037, 0.5276, 0.8073], ["C", "2i", 0.0299, 0.2687, 0.5416], ["C", "2i", 0.0369, 0.151, 0.4177], ["C", "2i", 0.0487, 0.6514, 0.931], ["C", "2i", 0.1378, 0.4188, 0.5744], ["C", "2i", 0.144, 0.547, 0.7077], ["C", "2i", 0.2294, 0.1603, 0.9388], ["C", "2i", 0.2433, 0.316, 0.3544], ["C", "2i", 0.2444, 0.4402, 0.4756], ["C", "2i", 0.2618, 0.6926, 0.7434], ["C", "2i", 0.2658, 0.8094, 0.8699], ["C", "2i", 0.3818, 0.2702, 0.9114], ["C", "2i", 0.3887, 0.2601, 0.763], ["C", "2i", 0.397, 0.9181, 0.2695], ["C", "2i", 0.4409, 0.1106, 0.6686], ["C", "2i", 0.4895, 0.5935, 0.242], ["O", "2i", 0.0968, 0.0986, 0.8493], ["O", "2i", 0.243, 0.1455, 0.0539], ["O", "2i", 0.245, 0.8354, 0.2596], ["O", "2i", 0.4193, 0.0271, 0.2216]], "relaxed_in": "r²SCAN+rVV10", "starting_structure": "a measured one from the Crystallography Open Database"}, "ground_state": {"method": "r²SCAN+rVV10", "program": "dft", "energy_above_hull_meV_per_atom": 158, "magnetic_order": "antiferromagnetic"}, "notes_on_the_results": {"notes": ["By Löwdin's projections, Co's d orbitals hold 7.25 electrons, and dxy + dx²−y² − (dxz + dyz)/2 − dz² is −0.49, with z along the axis of Vzz. These counts move charge from anions to cations, so they compare only between sites with like neighbours, and to about 0.03 electron. A positive imbalance makes Vzz more positive, but uneven p orbitals, which aren't counted, often outweigh it.", "Where the asymmetry is near 1, Vzz's sign and axis say little.", "The remaining notes are on the crystal's structure and ground state.", "Its volume ends 5% smaller than in the measured structure from which it began. The calculation leaves out thermal and zero-point expansion."]}, "run_times": {"this_property": ["r²SCAN+rVV10 single point with electric field gradients (156 atoms, 32 k-points, spin-polarised): 7.2 min on 16 vCPUs (AMD EPYC).", "r²SCAN+rVV10 single point (156 atoms, 32 k-points, spin-polarised): 8.5 min on 16 vCPUs (AMD EPYC).", "Together these used 4.2 vCPU-hours."]}}